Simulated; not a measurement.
{"formula": "Pd3Zn5", "space_group": "Cmmm", "property": "optical response and colour of a metal", "method": {"name": "r²SCAN", "program": "dft", "known_error": "In our tests on 21 metals, its reflectance near 633 nm missed the measured one by 4 percentage points in the median, but by 19 to 28 in copper, TiN and AuAl₂, and in an earlier test by 38 in VN."}, "notes": ["The spectrum is that of independent particles, without local fields or spin–orbit coupling. The free electrons' damping isn't calculated, but taken as 0.1 eV. The transitions between bands are smeared by 0.1 eV, and their lifetimes, which would smooth peaks and dips, are left out.", "A reflectance is a flat surface's at normal incidence, and the colour is that of its mirror reflection in daylight. They and ε are means over polarisations. The film is free-standing and has that mean ε, and the sunlight is AM1.5G. The sphere is far smaller than the wavelength, and a value for a range is a mean over photon energy.", "The lowest plasmon is taken as the first energy at which ε₁ rises through zero with an ε₂ under 2, or under 5 if that zero is sharp. The strongest peak of energy loss can lie far higher. Over 8 eV ε₁ often grazes zero, so the plasmon can be many eV wide, and another zero could have counted. Its energy hasn't been tested against measurement."], "caution": "The crystal's structure or ground state is in some doubt; see the notes after the results.", "values": {"unscreened_plasma_energy_of_free_electrons_eV": 6.31, "least_unscreened_plasma_energy_over_polarisations_eV": 5.28, "polarisation_of_plasmon_and_onset": "along b", "lowest_plasmon_eV": 12.06, "interband_onset_eV": null, "reflectance_percent": {"450 nm": 45, "550 nm": 59, "633 nm": 68, "650 nm": 70}, "permittivity_at_633_nm": {"ε1": -9.6, "ε2": 9.9}, "interband_ε2": {"0.5 eV": 79, "0.75 eV": 34, "1 eV": 21, "1.25 eV": 20, "1.5 eV": 14, "2 eV": 9.2, "3 eV": 9.2, "5 eV": 7.1}, "plasmonic_quality_−ε1/ε2_at_633_nm": 0.96, "colour_CIELAB": {"L*": 81, "a*": 4, "b*": 14, "C*": 14}, "sunlight_absorbed_by_an_opaque_piece_percent": 30, "daylight_through_a_10_nm_film_percent": 41, "width_of_hyperbolic_range_eV": 0.0, "absorption_of_a_small_sphere_in_water_um2_per_um3": {"400 to 700 nm": 25, "700 to 1350 nm": 3.8}, "mean_interband_ε2_from_800_to_2500_nm": 29}, "structure": {"cell": {"a": 7.423, "b": 7.535, "c": 4.006}, "sites": [["Pd", "2a", 0, 0, 0], ["Pd", "4h", 0.2833, 0, 0.5], ["Zn", "2b", 0.5, 0, 0], ["Zn", "4e", 0.25, 0.25, 0], ["Zn", "4j", 0, 0.2211, 0.5]], "relaxed_in": "r²SCAN", "starting_structure": "a calculated one from the Alexandria database"}, "ground_state": {"method": "r²SCAN", "program": "dft", "energy_above_hull_meV_per_atom": 18, "magnetic_order": "none"}, "notes_on_the_results": {"notes": ["The free electrons' plasma energy is 6.31 eV (5.3 along a, 7.3 along b and 6.2 along c). The plasmon is given for light polarised along b, where the crystal conducts best. That polarisation's ε₁ first rises through zero at 10.94 eV, but with an ε₂ of 2.1 that is too damped to count as a plasmon. With such a loss a zero counts only if its width is under a fifth of its energy, and this one's width is more than that energy. The lowest zero that is sharp, or has little loss, is the plasmon at 12.06 eV.", "For light polarised along b, the ε₂ of the transitions between bands is already over 1 at 0.3 eV, the lowest energy that is looked at, so no onset is given. A clear window, in which it stays under 1 just above the plasmon, is looked for only where the plasmon lies under 5 eV.", "At 633 nm, by axis, ε is −5.3 + 15i along a, −16 + 6.0i along b and −7.6 + 8.8i along c. Depending on the polarisation, it reflects 57% along a, 85% along b and 63% along c, a contrast of 27 points by the unrounded values.", "The absorption of a small sphere of it in water has no strong, clear peak between 0.5 and 5 eV, but rises to 72 μm² per μm³ by 5 eV. The sphere's plasmon needs ε₁ near −3.5 and a small ε₂.", "From 2.79 eV to 3.64 eV, ε₁ is negative for one polarisation and positive for another. But to count as hyperbolic it has to be larger in size than ε₂ in both, and no such range is 0.05 eV wide. Within that stretch it comes nearest at 3.24 eV, where ε is 1.4 + 11i along a, −2.1 + 8.1i along b and 0.02 + 9.6i along c.", "The remaining notes are on the crystal's structure and ground state.", "Learned potentials relaxed some other structures of this formula and put them higher, and DFT didn't calculate them, so one may still be lower."]}, "run_times": {"this_property": ["r²SCAN single point with independent-particle optics (8 atoms, 512 k-points, 111 bands, k·p interpolation between the k-points): 1.8 min on 4 vCPUs (AMD EPYC)."]}}